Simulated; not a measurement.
{"formula": "CaB6", "space_group": "Pm-3m", "property": "relaxed structure and ground state", "method": {"name": "MS2", "program": "VASP 6.6.1", "in_general": "The crystal is relaxed with density functional theory in VASP, a plane-wave PAW code, using MS2, a meta-GGA functional, with spin. DFT starts from a learned potential's guess (PET-MAD or PET-OMat) where that lies near the starting structure, and from the starting structure too where the guess goes far. A few collinear magnetic orders are tried wherever a moment survives, and the relaxation keeps the starting symmetry unless such an order lowers it. All this is at 0 K, for perfectly ordered crystals, without zero-point energy, spin–orbit coupling, a Hubbard U or long-range dispersion forces. VASP gives the energies, forces and stresses, and our own optimiser moves the atoms and the cell, with the stress corrected for the finite cutoff. In our tests, runs on one structure settled in states up to 0.17 eV per atom apart, and volumes were up to 8% too small."}, "values": {"volume_Å3_per_atom": 10.06, "density_g_per_cm3": 2.47, "formation_energy_eV_per_atom": -0.416, "band_gap_eV": 0.0, "magnetic_order": "none"}, "structure": {"cell": {"a": 4.129}, "sites": [["Ca", "1a", 0, 0, 0], ["B", "6f", 0.2018, 0.5, 0.5]], "relaxed_in": "MS2", "starting_structure": "a measured one from the Crystallography Open Database", "before_relaxation": {"space_group": "Pm-3m", "cell": {"a": 4.15}, "sites": [["Ca", "1a", 0, 0, 0], ["B", "6f", 0.2, 0.5, 0.5]]}}, "measured": ["Measured at an unlisted temperature: a = 4.150 Å (Zeitschrift für Physikalische Chemie, Abteilung B: Chemie der Elementarprozesse, Aufbau der Materie 19, 314, 1932; COD 1010302). Cells that old were often given in kX units, and so may be 0.2% too short. The relaxed volume is 1.5% smaller. In the measured cell, the relaxed fractional coordinates put every atom within 0.01 Å of its measured place."], "notes_on_the_results": {"notes": ["Relaxed CaB₆: space group Pm-3m, 7 atoms in the primitive cell, 10.06 Å³ per atom, 2.47 g/cm³", "Neighbours: Ca has 24 B at 3.04 Å. B has 5 B (1 at 1.67 and 4 at 1.74 Å) and 4 Ca at 3.04 Å.", "Formation energy: −0.416 eV per atom, from fcc Ca (space group Fm-3m) and α-rhombohedral B (space group R-3m).", "Magnetism: no moments survive from a start with parallel spins.", "Band gap (MS2): none, or under 0.05 eV, as the valence and conduction bands touch or nearly do. They are at most 0.01 eV apart, and the search goes no further. The density of states at the Fermi level, averaged over about 0.1 eV, is under 0.02 per eV per atom."]}, "run_times": {"this_calculation": ["VASP, MS2 single point, 2 runs (7 atoms): 25 s (5×5×5 k-mesh, spin-polarised, light settings) and 34 s (686 k-points) on 4 vCPUs (AMD EPYC).", "The learned potential PET-OMat, finite-difference Hessian to precondition DFT's relaxation, 2 runs (7 atoms): 6 to 10 s each on 4 vCPUs.", "VASP, MS2 relaxation, 2 runs (7 atoms, 3 steps): 55 s (128 k-points) and 65 s (7×7×7 k-mesh) on 4 vCPUs (AMD EPYC).", "VASP, MS2 single point with band energies (7 atoms, 686 k-points, bands at 290 k-points): 4.0 min on 4 vCPUs (AMD EPYC).", "Together these used 29 vCPU-minutes."]}}